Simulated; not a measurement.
{"formula": "NaCoMnSe3", "space_group": "P2_1/m", "property": "electric field gradients and quadrupole couplings", "method": {"name": "r²SCAN", "program": "dft", "known_error": "In our tests on 74 crystals, none a known magnet or with a U, 83 quadrupole couplings lay typically 10% from the measured ones, but small ones can be far off, and in four salts with nearly degenerate d orbitals Fe's Mössbauer splittings were mostly 1.6 to 3 times too large."}, "notes": ["The gradients are for atoms at rest. Vzz is the tensor's principal value of largest size. A coupling is the size of eQVzz/h, for the isotope's tabulated quadrupole moment Q (Stone, IAEA, INDC(NDS)-0833, 2021). A site's number counts its element's sites in the structure's order.", "The gradients are those of the magnetic state, whose order, uneven filling of the orbitals or slight distortion can give a site a gradient or an asymmetry that the structure's symmetry forbids. Where it makes a site's atoms differ, the largest is given. An NQR line leaves out the hyperfine field of that order, which would split it.", "The remaining notes are on the crystal's structure and ground state.", "r²SCAN's large moments can open a gap in a chalcogenide or pnictide of Fe, Co or Ni that is really a metal, as FeSe is, though a real gap may also be over twice as wide.", "r²SCAN can choose the wrong magnetic order, or give one to a crystal that really has none."], "caution": "The crystal's structure or ground state is in some doubt; see the notes after the results.", "values": {"sites": {"Na": {"Vzz_1e21_V_per_m2": 0.51, "asymmetry": 0.73, "Vzz_axis": "towards a neighbouring Se", "isotope": "23Na", "quadrupole_coupling_size_MHz": 1.27, "highest_NQR_line_MHz": 0.689}, "Co": {"Vzz_1e21_V_per_m2": 3.79, "asymmetry": 0.64, "isotope": "59Co", "quadrupole_coupling_size_MHz": 38.5, "highest_NQR_line_MHz": 7.9}, "Mn": {"Vzz_1e21_V_per_m2": 1.41, "asymmetry": 0.49, "isotope": "55Mn", "quadrupole_coupling_size_MHz": 11.3, "highest_NQR_line_MHz": 3.24}, "Se1": {"Vzz_1e21_V_per_m2": -6.68, "asymmetry": 0.2}, "Se2": {"Vzz_1e21_V_per_m2": -7.25, "asymmetry": 0.1}, "Se3": {"Vzz_1e21_V_per_m2": 2.7, "asymmetry": 0.25}}}, "structure": {"cell": {"a": 7.167, "b": 3.683, "c": 10.711, "beta": 106.73}, "sites": [["Na", "2e", 0.2881, 0.25, 0.3074], ["Co", "2e", 0.0883, 0.25, 0.6016], ["Mn", "2e", 0.6576, 0.25, 0.1253], ["Se", "2e", 0.095, 0.25, 0.825], ["Se", "2e", 0.5796, 0.25, 0.8701], ["Se", "2e", 0.7527, 0.25, 0.4712]], "relaxed_in": "r²SCAN", "starting_structure": "a calculated one from the Alexandria database"}, "ground_state": {"method": "r²SCAN", "program": "dft", "energy_above_hull_meV_per_atom": 55, "magnetic_order": "antiferromagnetic"}, "notes_on_the_results": {"notes": ["The remaining notes are on the crystal's structure and ground state.", "The crystal's relaxation moved far from the starting structure."]}, "run_times": {"this_property": ["r²SCAN single point with electric field gradients, 2 runs (24 atoms, spin-polarised): 2.2 min (168 k-points) and 3.4 min (360 k-points) on 16 vCPUs (Intel Xeon)."]}}